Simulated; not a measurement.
{"material": "amorphous SiO₂/largely crystalline HfO₂ with an oxide layer of Gd, at 10.9×10¹⁴ cations/cm²", "family": "thinner and thicker dipole layers between amorphous silica and largely crystalline hafnia", "design": {"dopant": "Gd", "codopant": null, "share": 50, "cations": 12}, "added_cations_1e14_per_cm2": {"Gd": 10.88}, "method": "Learned potentials made this structure. NEP89 quenched the two films, and PET-MAD relaxed them, and then, with every mass set to 25 u, melted the middle of the stack at 5000 K, held it at 3200 K for 4.5 ps, cooled it to 1400 K in 9 ps and then to 100 K, and relaxed it. r²SCAN in VASP at 420 eV (PAW, Γ point, dipole correction) then relaxed it for up to 12 steps, towards 0.12 eV/Å. Atoms tagged 0 stayed where the potentials put them, and those tagged 2 moved as one body. A threshold shift is the vacuum step of a blank, which is the same stack with a layer of HfO₂, less this stack's. The learned potential is poor for open 4f shells, so it melted Y in place of Gd, and only the DFT relaxation tells the two apart. There Gd is trivalent, with its 4f electrons held in the core, so their levels are left out of the gap. Our DFT code has no PAW file of Eu, Gd or Yb with 4f in the core, so VASP calculated these cells. The undoped ones are our DFT code's. The blank's layer has as many cations as this one. What HSE06 adds to the blank is taken from a blank with eight. No cell was tested for whether bonds still join the silica to the hafnia.", "check_against_measurements": "At this dose the method failed its check. With La, Al and Y, mean shifts from the blank were 0.37 V off, where predicting no shift gives 0.29, though the three came out in the measured order. From the stack with no layer, which wasn't the check's zero, they were 0.20 V off. The measured values were interpolated or scaled from other doses, and the other elements and quantities are unchecked at this one. Measured with Gd alone, in other stacks: about −0.35 V from a cap of unknown dose, though +0.11 V without the gate's silicon overlayer (Caraveo-Frescas et al., Applied Physics Letters, 2012).", "limits": "There is no silicon channel, gate metal or fixed charge, and the layer was put at the interface by hand. The potentials have no explicit long-range electrostatics. PET-MAD's energies favour large dipoles more than r²SCAN's do, so it probably exaggerates differences between layers. The slab's free faces can set its gap. The melt's height is fixed by an assumed volume for each oxide, which the added thickness mostly repeats.", "note": "This is one small glass. Its step scatters from glass to glass by 0.6 to 1.2 V, depending on the layer, so only the mean of many is a prediction. A state's shares are of its weight inside VASP's PAW spheres, and another division would give other shares.", "zero_of_the_shifts": "The blank only adds HfO₂ to HfO₂, which should shift nothing, yet its vacuum step lies 0.41 ± 0.05 V from that of the stack with no layer, for an unknown cause. So the zero of these shifts is unsure by about that much, and those from the blank were mostly more negative than the measured ones.", "threshold_shift_of_all_cells_V": {"mean": -0.701, "standard_error": 0.078, "cells": 128, "mean_from_the_stack_with_no_layer": -0.291}, "r2SCAN": {"vacuum_step_hafnia_less_silica_eV": -0.221, "slab_gap_eV": 3.923, "highest_filled_state_shares": {"O": 0.89, "Si": 0.0, "Hf": 0.02, "Gd": 0.09}, "lowest_empty_state_shares": {"O": 0.21, "Si": 0.06, "Hf": 0.07, "Gd": 0.66}, "threshold_shift_V": -1.217, "largest_force_left_eV_per_angstrom": 0.187, "dopants": {"Gd": {"effective_coordination_number": 5.25, "oxygen_bond_angstrom": 2.292, "share_of_its_oxygens_on_Si": 0.36, "share_of_its_oxygens_on_Hf": 0.52}}, "Si_O_Si_bridges": 42, "oxygens_on_one_Si": 14, "O_O_bonds": 0}, "structure_from_the_learned_potentials": {"cell_angstrom": [10.5, 10.5, 31.0], "elements": "O Si Si O O Si Si O O Si O O O O O O Si Si O O O O O Si O O O O O Si O O Si Si Si O O O O O Si O Si O O Si O Si O O O O O O Si Si Si O Si O Si O O O O O Si Si Si O O O O O Hf O O O O O Hf O Hf O Hf O O O O Hf O O O O O Hf O Hf Hf O Hf O O Hf Hf O O O O Hf O O Hf O O Hf Hf O Hf Hf O Hf Hf O O O Hf O O O O Hf O Hf O O Hf Hf O O O O O O O Gd O O O O O O Gd Gd Gd O Gd Gd O Gd O O Gd Gd Gd O O O Gd O O O Gd O", "tags": "100010010110110111110011000011111010011100101100100110011100101100100111222212212121221211222221122221211212112212211212111111212112211222111111111111111111111111111111111111", "positions_angstrom": [[0.792, 1.98, 10.761], [0.858, 0.258, 6.788], [0.683, 7.931, 6.441], [0.767, 7.976, 8.071], [9.594, 1.212, 19.084], [5.648, 7.048, 6.695], [1.409, 3.101, 6.854], [2.424, 8.583, 9.703], [6.904, 7.275, 5.643], [5.801, 1.847, 13.981], [1.303, 6.7, 10.529], [8.52, 2.298, 8.316], [0.524, 3.563, 15.293], [5.931, 3.149, 14.875], [2.857, 6.079, 8.16], [3.424, 2.288, 10.406], [0.955, 5.405, 11.578], [7.977, 0.924, 12.262], [6.751, 10.225, 12.201], [2.818, 2.107, 12.967], [10.346, 3.455, 6.595], [1.143, 9.414, 5.907], [5.173, 0.498, 14.596], [9.902, 9.093, 11.772], [4.306, 6.373, 6.039], [8.108, 4.556, 7.094], [7.948, 8.412, 7.728], [8.141, 2.042, 5.843], [9.164, 10.306, 12.502], [7.978, 2.794, 9.758], [9.874, 5.728, 11.525], [3.811, 6.518, 10.545], [7.624, 6.467, 13.835], [8.178, 8.204, 6.107], [5.58, 9.582, 11.286], [1.36, 10.481, 8.311], [1.685, 6.778, 5.913], [5.313, 2.221, 12.449], [6.171, 9.459, 9.724], [8.8, 8.069, 11.176], [8.206, 0.493, 6.396], [6.148, 6.028, 7.843], [9.089, 7.453, 19.509], [6.993, 0.261, 7.491], [0.499, 3.89, 12.524], [3.9, 1.639, 11.838], [1.627, 2.932, 8.441], [8.802, 3.104, 6.92], [10.473, 9.641, 10.336], [5.395, 8.51, 7.424], [6.852, 3.969, 9.346], [9.238, 3.536, 10.452], [8.504, 5.264, 14.385], [9.749, 0.4, 6.911], [2.838, 5.842, 6.566], [1.956, 2.873, 10.014], [8.622, 6.494, 10.978], [8.275, 7.902, 14.178], [6.639, 9.308, 8.16], [1.596, 1.596, 6.22], [10.191, 2.848, 11.588], [2.412, 4.269, 6.281], [7.475, 6.12, 12.095], [7.558, 1.596, 10.757], [9.667, 7.594, 5.917], [8.064, 9.692, 5.402], [2.612, 6.897, 9.556], [0.899, 9.18, 9.162], [7.376, 5.182, 8.412], [8.21, 6.124, 9.452], [9.172, 2.183, 12.624], [1.849, 4.38, 10.585], [4.507, 6.545, 23.787], [4.177, 8.294, 25.598], [3.028, 10.045, 25.172], [6.986, 4.795, 25.552], [8.517, 3.454, 20.568], [9.43, 8.298, 25.595], [7.028, 10.048, 23.592], [7.86, 3.431, 16.833], [0.364, 1.295, 24.066], [9.039, 9.071, 19.46], [5.621, 4.794, 24.073], [0.21, 8.312, 17.063], [3.031, 3.044, 25.169], [1.733, 4.8, 25.548], [3.166, 4.852, 21.483], [7.034, 6.539, 23.59], [3.336, 3.81, 18.198], [5.472, 10.223, 20.976], [4.504, 3.045, 23.779], [4.503, 10.048, 23.787], [9.756, 6.548, 23.782], [1.732, 1.295, 25.538], [9.429, 4.8, 25.598], [1.512, 10.037, 21.134], [2.612, 6.294, 19.567], [8.284, 6.545, 25.175], [5.619, 1.297, 24.077], [9.427, 1.291, 25.593], [8.283, 3.046, 25.18], [5.418, 1.479, 22.051], [1.779, 3.049, 23.586], [10.359, 2.625, 20.28], [2.27, 3.877, 13.782], [7.034, 3.045, 23.594], [3.023, 7.951, 14.418], [9.755, 3.049, 23.79], [0.383, 1.087, 21.805], [7.924, 0.016, 18.758], [9.749, 10.045, 23.777], [6.988, 8.295, 25.544], [1.506, 3.979, 17.005], [1.779, 10.042, 23.585], [1.783, 6.544, 23.585], [6.584, 2.978, 20.948], [6.571, 6.654, 21.501], [4.173, 1.299, 25.598], [4.222, 4.934, 19.741], [3.031, 6.544, 25.173], [1.422, 9.636, 19.185], [3.218, 1.828, 18.741], [1.503, 6.204, 21.323], [1.674, 5.95, 12.954], [0.409, 4.708, 21.846], [4.511, 2.857, 20.181], [0.37, 4.799, 24.071], [3.92, 4.935, 13.285], [1.736, 8.297, 25.542], [6.331, 4.069, 19.189], [1.012, 8.235, 21.824], [8.282, 10.044, 25.174], [6.985, 1.299, 25.553], [1.702, 7.533, 18.177], [6.182, 9.415, 19.237], [4.176, 4.791, 25.593], [0.368, 8.298, 24.067], [5.617, 8.296, 24.073], [5.716, 8.436, 21.933], [4.6, 1.242, 17.452], [5.9, 4.759, 21.881], [0.078, 3.885, 18.602], [3.089, 4.069, 15.585], [4.21, 0.052, 11.479], [1.7, 1.843, 17.46], [0.862, 8.04, 15.0], [6.023, 6.373, 14.083], [5.378, 6.588, 19.913], [3.476, 8.233, 17.519], [6.927, 1.103, 20.17], [8.372, 6.913, 20.883], [3.494, 0.112, 20.732], [3.199, 2.68, 21.89], [8.42, 4.583, 18.519], [4.136, 6.144, 15.282], [5.078, 8.194, 11.943], [0.325, 10.5, 17.397], [2.726, 7.96, 12.212], [0.613, 8.612, 12.722], [3.782, 9.874, 15.966], [7.42, 1.375, 13.838], [1.663, 6.055, 16.758], [5.28, 5.865, 11.974], [8.797, 3.287, 14.868], [5.564, 3.406, 16.991], [8.134, 6.802, 18.339], [1.58, 9.99, 15.64], [8.32, 10.419, 16.798], [7.184, 9.658, 14.951], [1.864, 2.335, 20.214], [0.123, 6.874, 19.593], [5.21, 5.614, 17.103], [5.737, 7.589, 17.933], [5.709, 8.648, 16.034]]}, "structure_after_r2SCAN": {"cell_angstrom": [10.5, 10.5, 31.0], "elements": "O Si Si O O Si Si O O Si O O O O O O Si Si O O O O O Si O O O O O Si O O Si Si Si O O O O O Si O Si O O Si O Si O O O O O O Si Si Si O Si O Si O O O O O Si Si Si O O O O O Hf O O O O O Hf O Hf O Hf O O O O Hf O O O O O Hf O Hf Hf O Hf O O Hf Hf O O O O Hf O O Hf O O Hf Hf O Hf Hf O Hf Hf O O O Hf O O O O Hf O Hf O O Hf Hf O O O O O O O Gd O O O O O O Gd Gd Gd O Gd Gd O Gd O O Gd Gd Gd O O O Gd O O O Gd O", "tags": "100010010110110111110011000011111010011100101100100110011100101100100111222212212121221211222221122221211212112212211212111111212112211222111111111111111111111111111111111111", "positions_angstrom": [[0.76, 1.931, 10.688], [0.858, 0.258, 6.788], [0.683, 7.931, 6.441], [0.767, 7.976, 8.071], [9.535, 0.971, 18.93], [5.648, 7.048, 6.695], [1.409, 3.101, 6.854], [2.395, 8.557, 9.706], [6.904, 7.275, 5.643], [5.747, 1.766, 13.835], [1.273, 6.602, 10.477], [8.52, 2.298, 8.316], [0.491, 3.356, 15.141], [5.893, 3.086, 14.697], [2.857, 6.079, 8.16], [3.4, 2.141, 10.316], [0.958, 5.362, 11.597], [7.968, 0.84, 12.191], [6.729, 10.161, 12.145], [2.739, 1.861, 12.857], [10.346, 3.455, 6.595], [1.143, 9.414, 5.907], [5.093, 0.425, 14.42], [9.867, 9.014, 11.723], [4.306, 6.373, 6.039], [8.108, 4.556, 7.094], [7.948, 8.412, 7.728], [8.141, 2.042, 5.843], [9.106, 10.187, 12.496], [7.956, 2.773, 9.748], [9.874, 5.698, 11.546], [3.784, 6.504, 10.536], [7.538, 6.295, 13.736], [8.178, 8.204, 6.107], [5.59, 9.462, 11.252], [1.36, 10.481, 8.311], [1.685, 6.778, 5.913], [5.253, 2.126, 12.296], [6.178, 9.428, 9.705], [8.753, 8.007, 11.124], [8.206, 0.493, 6.396], [6.148, 6.028, 7.843], [9.063, 7.199, 19.227], [6.993, 0.261, 7.491], [0.462, 3.815, 12.485], [3.855, 1.474, 11.743], [1.627, 2.932, 8.441], [8.802, 3.104, 6.92], [10.413, 9.62, 10.294], [5.395, 8.51, 7.424], [6.852, 3.969, 9.346], [9.204, 3.519, 10.453], [8.43, 5.117, 14.326], [9.749, 0.4, 6.911], [2.838, 5.842, 6.566], [1.956, 2.819, 10.001], [8.62, 6.426, 10.957], [8.223, 7.719, 14.048], [6.639, 9.308, 8.16], [1.596, 1.596, 6.22], [10.172, 2.782, 11.536], [2.412, 4.269, 6.281], [7.445, 5.981, 12.008], [7.537, 1.547, 10.709], [9.667, 7.594, 5.917], [8.064, 9.692, 5.402], [2.582, 6.871, 9.553], [0.899, 9.18, 9.162], [7.376, 5.182, 8.412], [8.265, 6.087, 9.41], [9.197, 2.039, 12.546], [1.908, 4.297, 10.653], [4.389, 6.21, 23.483], [4.059, 7.96, 25.294], [2.91, 9.71, 24.868], [6.868, 4.46, 25.248], [8.444, 3.12, 20.404], [9.312, 7.963, 25.292], [6.91, 9.714, 23.289], [7.829, 3.162, 16.724], [0.247, 0.96, 23.762], [9.058, 8.816, 19.26], [5.503, 4.459, 23.77], [0.169, 7.988, 16.883], [2.913, 2.71, 24.866], [1.616, 4.466, 25.244], [3.018, 4.473, 21.197], [6.916, 6.204, 23.287], [3.227, 3.568, 18.038], [5.429, 9.891, 20.749], [4.386, 2.71, 23.475], [4.385, 9.713, 23.484], [9.638, 6.214, 23.479], [1.614, 0.96, 25.234], [9.311, 4.466, 25.295], [1.445, 9.739, 20.868], [2.577, 6.047, 19.361], [8.166, 6.21, 24.872], [5.501, 0.962, 23.773], [9.309, 0.956, 25.29], [8.165, 2.711, 24.877], [5.315, 1.162, 21.774], [1.661, 2.714, 23.282], [10.311, 2.361, 20.147], [2.212, 3.617, 13.698], [6.917, 2.711, 23.29], [3.063, 7.828, 14.307], [9.637, 2.714, 23.486], [0.286, 0.784, 21.594], [7.919, -0.225, 18.602], [9.631, 9.71, 23.473], [6.87, 7.96, 25.24], [1.47, 3.712, 16.856], [1.661, 9.707, 23.281], [1.665, 6.21, 23.282], [6.521, 2.667, 20.746], [6.503, 6.334, 21.221], [4.056, 0.965, 25.294], [4.18, 4.657, 19.554], [2.913, 6.209, 24.87], [1.424, 9.296, 18.924], [3.171, 1.582, 18.474], [1.4, 5.876, 21.032], [1.629, 5.904, 12.991], [0.313, 4.332, 21.506], [4.454, 2.543, 19.891], [0.252, 4.464, 23.767], [3.809, 4.664, 13.145], [1.618, 7.962, 25.239], [6.298, 3.824, 19.039], [0.936, 7.922, 21.519], [8.164, 9.71, 24.87], [6.867, 0.964, 25.249], [1.707, 7.284, 17.97], [6.204, 9.119, 19.052], [4.058, 4.456, 25.289], [0.251, 7.964, 23.764], [5.499, 7.962, 23.77], [5.644, 8.089, 21.665], [4.568, 0.949, 17.256], [5.746, 4.461, 21.594], [0.093, 3.607, 18.471], [3.063, 3.728, 15.462], [4.164, -0.125, 11.435], [1.683, 1.609, 17.168], [0.792, 7.667, 14.809], [5.937, 6.154, 13.959], [5.312, 6.313, 19.666], [3.47, 7.926, 17.28], [6.857, 0.824, 19.954], [8.289, 6.568, 20.545], [3.45, -0.304, 20.568], [3.116, 2.26, 21.61], [8.408, 4.355, 18.405], [3.984, 5.896, 15.196], [5.158, 8.068, 11.903], [0.245, 10.22, 17.164], [2.811, 8.022, 12.173], [0.597, 8.512, 12.611], [3.716, 9.656, 15.773], [7.371, 1.328, 13.715], [1.702, 5.807, 16.5], [5.223, 5.584, 11.866], [8.758, 3.114, 14.761], [5.54, 3.139, 16.85], [8.121, 6.591, 18.024], [1.481, 9.698, 15.42], [8.313, 10.205, 16.637], [7.174, 9.529, 14.761], [1.773, 1.766, 19.934], [0.069, 6.544, 19.324], [5.14, 5.33, 16.963], [5.798, 7.338, 17.682], [5.692, 8.488, 15.807]]}, "run_times": ["melt and quench of 2 cells with the learned potential PET-MAD, 64 runs (174 atoms): 2,160 to 6,438 s each on 4 vCPUs (AMD EPYC, Intel Xeon).", "r²SCAN relaxation in VASP, 128 runs (174 atoms): 1,332 to 7,507 s each on 16 vCPUs (AMD EPYC, Intel Xeon).", "HSE06 single point in VASP, 4 runs (174 atoms): 1,498 to 1,744 s each on 16 vCPUs (AMD EPYC)."]}